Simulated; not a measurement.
{"formula": "SbSeI", "space_group": "Pnma", "property": "relaxed structure and ground state", "method": {"name": "r²SCAN+D4", "program": "dft", "in_general": "The crystal is relaxed with density functional theory in a plane-wave PAW code, using r²SCAN+D4, with spin. That is r²SCAN, a meta-GGA functional, with the D4 correction for dispersion forces. DFT starts from a learned potential's guess (PET-MAD or PET-OMat) where that lies near the starting structure, and from the starting structure too where the guess goes far. A few collinear magnetic orders are tried wherever a moment survives, and the relaxation keeps the starting symmetry unless such an order lowers it. All this is at 0 K, for perfectly ordered crystals, without zero-point energy, spin–orbit coupling or a Hubbard U. D4 adds an attraction between pairs of atoms, whose strength goes by their elements, their numbers of neighbours and their estimated charges, and a term for triples. For many elements the pairs' strength can change abruptly with the number of neighbours, which put steps of up to 40 meV per atom in the energies of their measured crystals as we scaled the cells. Such steps turned up with Be, Na, Mg, K, Ca, Cr, Mn, Fe, Co, Ni, Rb, Sr, Tc, Ru, Pd, In, Sn, Cs, Ba, Eu, Re, Os, Tl and Pb, though seldom with some of them. Smaller ones, of up to about 7 meV per atom, also turned up with some of the other elements, most often Mo and W.", "caveats": ["Spin–orbit coupling, which is left out, may narrow this gap. In our tests on 207 iodides, pooled over methods from PBE and r²SCAN to hybrids and G₀W₀, it took 0.2 eV off the gap in the median, and up to 0.5."]}, "values": {"volume_Å3_per_atom": 32.5, "density_g_per_cm3": 5.58, "formation_energy_eV_per_atom": -0.361, "band_gap_eV": 1.66, "least_direct_gap_eV": 1.71, "magnetic_order": "none"}, "structure": {"cell": {"a": 8.915, "b": 4.149, "c": 10.544}, "sites": [["Sb", "4c", 0.112, 0.25, 0.1298], ["Se", "4c", 0.3366, 0.25, 0.4554], ["I", "4c", 0.0166, 0.25, 0.6748]], "relaxed_in": "r²SCAN+D4", "starting_structure": "a measured one from the Crystallography Open Database", "before_relaxation": {"space_group": "Pnma", "cell": {"a": 8.698, "b": 4.127, "c": 10.412}, "sites": [["Sb", "4c", 0.1183, 0.25, 0.1285], ["Se", "4c", 0.3346, 0.25, 0.4518], ["I", "4c", 0.0156, 0.25, 0.6735]]}}, "measured": ["Measured at an unlisted temperature: a = 8.698 Å, b = 4.127 Å and c = 10.412 Å (Ibanez et al., Journal of Solid State Chemistry, 1983; COD 1008204). The relaxed volume is 4.3% larger. In the measured cell, the relaxed fractional coordinates put every atom within 0.06 Å of its measured place."], "notes_on_the_results": {"notes": ["Relaxed SbSeI: space group Pnma, 12 atoms in the primitive cell, 32.50 Å³ per atom, 5.58 g/cm³", "Neighbours: Sb has 3 Se (1 at 2.61 and 2 at 2.81 Å) and 2 I at 3.14 Å. Se has 3 Sb (1 at 2.61 and 2 at 2.81 Å). I has 2 Sb at 3.14 Å (83° apart). The shortest Sb–Sb distance is 3.97 Å.", "The strongest bonds, judged by their lengths, form chains, and the shortest contact between those is Se–I at 3.67 Å.", "Formation energy: −0.361 eV per atom, from rhombohedral Sb (space group R-3m), trigonal Se (space group P3_121) and solid I₂ (space group Cmce).", "Magnetism: no moments survive from a start with parallel spins.", "Band gap (r²SCAN+D4): 1.66 eV, indirect, from a point near k = (0.02, 0.01, 0.41) to a point near k = (0.38, 0, 0.43). At their nearest, the two edges' k-points lie 0.25 Å⁻¹ apart. The least direct gap is 1.71 eV, at a point near k = (0.27, 0, 0.36). Spin–orbit coupling, which is left out, may narrow this gap. In our tests on 207 iodides, pooled over methods from PBE and r²SCAN to hybrids and G₀W₀, it took 0.2 eV off the gap in the median, and up to 0.5. Here k is in the reciprocal axes of the conventional cell."]}, "run_times": {"this_calculation": ["r²SCAN+D4 single point (12 atoms, 36 k-points, spin-polarised): 13 s on 4 vCPUs (AMD EPYC).", "r²SCAN+D4 relaxation (12 atoms, 36 k-points, 9 steps): 23 s on 4 vCPUs (AMD EPYC).", "r²SCAN+D4 relaxation (12 atoms, 108 k-points, 2 steps): 19 s on 16 vCPUs (Intel Xeon).", "r²SCAN+D4 single point with band energies, 2 runs (12 atoms, 36 k-points): 6 s (bands at 49 k-points) and 11 s (bands at 68 k-points) on 16 vCPUs (AMD EPYC).", "r²SCAN+D4 single point with band energies, 2 runs (12 atoms, 36 k-points): 8 s (bands at 17 k-points) and 11 s (bands at 31 k-points) on 4 vCPUs (AMD EPYC).", "Together these used 13 vCPU-minutes."]}}